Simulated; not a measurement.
{"material": "amorphous Hf₀.₇Nb₀.₃O₁.₅₆N₀.₃₉ on SiGe₃", "family": "amorphous insulators on silicon, germanium and other cubic channels", "design": {"channel": "SiGe3", "host": "Hf", "guest": "Nb", "share": 0.3, "nitrogen": 0.2}, "what": "one periodic stack of amorphous Hf₀.₇Nb₀.₃O₁.₅₆N₀.₃₉ and SiGe₃(001), with two interfaces", "formula": "Hf28Nb12Ge64N18O75Si24", "method": "A stack is periodic, with two abrupt interfaces on SiGe₃(001), and has no native oxide, interlayer, hydrogen or fixed charge. The insulator has just enough extra anions to take the electrons of the faces' cut bonds. The channel is an unstrained, ordered cell of eight atoms, and not a random alloy. The insulator was melted and quenched between the faces by the learned potential PET-MAD, with every mass set to 25 u, under restraints that keep the channel whole, its back bonds free of anions, the anions apart and the film unpolarised. Then r²SCAN relaxed it for up to about eight steps at one k-point, with the channel's inner planes held, and lined up the two sides by the potentials at their atoms. The insulator's edges are medians over 6 cells of the glass alone, which PET-MAD quenched and r²SCAN relaxed. They are from PBE0 with 1/ε∞ of exact exchange, in one snapshot of PET-MAD's zero-point and 300 K vibrations. The channel's edges are HSE06's at r²SCAN's lattice, with the valence edge raised as spin–orbit coupling raises r²SCAN's. The code is our DFT code, but for the channel's lattice and spin–orbit shift and the glass's ε∞, which are VASP's.", "check_against_measurements": {"summary": "This method failed its check, against internal photoemission from one group on 12 channels and photoemission from seven groups on silicon. Between channels, a change in the insulator's conduction edge over the channel's valence edge was 0.68 eV off (root mean square), where 0.5 was allowed and predicting no change gives 0.70. A change of insulator was 0.69 eV off for electrons, against 0.64, and 0.87 for holes, against 0.92. Without silica, both were about twice as far off as predicting no change. Against internal photoemission, the conduction edges of insulators other than silica lay 0.5 eV too low on silicon, on average, and 0.5 eV too high on germanium. Barriers for holes were 0.7 eV too high on average, and Al₂O₃'s and HfO₂'s on silicon 0.9 to 2.3 eV too high. Nine of the alloy channels weren't compared, SiGe among them. The channel's gap, which the barrier for electrons subtracts, is unchecked, as are the density, the permittivity and the bonds.", "properties": {}}, "caveats": ["The potential feels no long-range field, and it sets where the ions near the interface end up, and so the interface's dipole. Melting eight pairs again in r²SCAN moved their mean barriers by up to 0.7 eV, and the standard errors leave that out.", "A stack has a gap if r²SCAN gives it over 0.3 eV at its one k-point. The others are averaged in, and the mean is unsound if they are the majority.", "By our own rule, a cell is partly crystallised if its cations' strongest Bragg peak is over half a perfect crystal's. Glassy ones have 0.15 to 0.4 of it, and some lie between.", "The hybrid's gaps of these glasses can miss those of real films by about 2 eV either way. Silica's is 9.9 eV against a measured 8.9 (Afanas'ev and Stesmans, 2000)."], "this_stack": {"electron_barrier_ev": 1.103, "hole_barrier_ev": 2.186, "r2scan_gap_at_one_k_point_ev": 0.799}, "mean_of_all_stacks": {"electron_barrier_ev": 0.993, "hole_barrier_ev": 2.296, "percent_with_a_gap": 100.0}, "partly_crystallised": false, "strongest_bragg_peak_of_the_cations": 0.292, "mean_atom_of_the_channel_faces": {"bonds_to_insulator_anions": 2.0, "bonds_to_insulator_cations": 0.062, "bonds_along_the_face": 0.0, "share_with_under_four_bonds": 0.0}, "largest_force_left_ev_angstrom": 0.086, "quench_ps": 13.8, "structure_from_learned_potential": {"lattice_angstrom": [[11.229, 0.0, 0.0], [0.0, 11.229, 0.0], [0.0, 0.0, 30.495]], "sites_fractional": [["Ge", 0.0133, 0.0107, 0.4536], ["Ge", 0.2211, 0.2217, 0.4528], ["Ge", 0.0215, 0.5312, 0.4565], ["Ge", 0.2459, 0.7298, 0.4517], ["Ge", 0.528, 0.9936, 0.4558], ["Ge", 0.7213, 0.219, 0.4625], ["Ge", 0.4509, 0.437, 0.4662], ["Ge", 0.8099, 0.7972, 0.4624], ["Ge", 0.3742, 0.1089, 0.4138], ["Ge", 0.3818, 0.6021, 0.414], ["Ge", 0.871, 0.127, 0.4128], ["Ge", 0.8762, 0.6332, 0.412], ["Si", 0.1188, 0.3752, 0.4124], ["Si", 0.1342, 0.8786, 0.4102], ["Si", 0.6186, 0.3678, 0.4184], ["Si", 0.6481, 0.8698, 0.4122], ["Si", 0.2514, 0.9983, 0.3661], ["Si", 0.247, 0.4938, 0.3679], ["Si", 0.7529, 0.0002, 0.3668], ["Si", 0.7443, 0.4988, 0.3718], ["Ge", 0.9959, 0.253, 0.3677], ["Ge", 0.0046, 0.7541, 0.3669], ["Ge", 0.4986, 0.2474, 0.3699], ["Ge", 0.5068, 0.7463, 0.371], ["Ge", 0.1264, 0.1236, 0.3222], ["Ge", 0.3736, 0.3764, 0.3222], ["Ge", 0.1264, 0.6236, 0.3222], ["Ge", 0.3736, 0.8764, 0.3222], ["Ge", 0.6264, 0.1236, 0.3222], ["Ge", 0.8736, 0.3764, 0.3222], ["Ge", 0.6264, 0.6236, 0.3222], ["Ge", 0.8736, 0.8764, 0.3222], ["Ge", 0.0014, 0.9986, 0.2751], ["Ge", 0.2486, 0.2514, 0.2751], ["Ge", 0.0014, 0.4986, 0.2751], ["Ge", 0.2486, 0.7514, 0.2751], ["Ge", 0.5014, 0.9986, 0.2751], ["Ge", 0.7486, 0.2514, 0.2751], ["Ge", 0.5014, 0.4986, 0.2751], ["Ge", 0.7486, 0.7514, 0.2751], ["Ge", 0.3736, 0.1236, 0.2291], ["Ge", 0.3736, 0.6236, 0.2291], ["Ge", 0.8736, 0.1236, 0.2291], ["Ge", 0.8736, 0.6236, 0.2291], ["Si", 0.1264, 0.3764, 0.2291], ["Si", 0.1264, 0.8764, 0.2291], ["Si", 0.6264, 0.3764, 0.2291], ["Si", 0.6264, 0.8764, 0.2291], ["Si", 0.2486, 0.9986, 0.1841], ["Si", 0.2486, 0.4986, 0.1841], ["Si", 0.7486, 0.9986, 0.1841], ["Si", 0.7486, 0.4986, 0.1841], ["Ge", 0.0014, 0.2514, 0.1841], ["Ge", 0.0014, 0.7514, 0.1841], ["Ge", 0.5014, 0.2514, 0.1841], ["Ge", 0.5014, 0.7514, 0.1841], ["Ge", 0.1264, 0.1236, 0.1381], ["Ge", 0.3736, 0.3764, 0.1381], ["Ge", 0.1264, 0.6236, 0.1381], ["Ge", 0.3736, 0.8764, 0.1381], ["Ge", 0.6264, 0.1236, 0.1381], ["Ge", 0.8736, 0.3764, 0.1381], ["Ge", 0.6264, 0.6236, 0.1381], ["Ge", 0.8736, 0.8764, 0.1381], ["Ge", 0.0008, 0.0026, 0.0878], ["Ge", 0.2471, 0.2536, 0.0882], ["Ge", 0.0011, 0.4992, 0.0918], ["Ge", 0.2451, 0.7548, 0.0916], ["Ge", 0.4953, 0.0066, 0.0908], ["Ge", 0.7544, 0.2527, 0.0889], ["Ge", 0.5016, 0.4994, 0.0912], ["Ge", 0.749, 0.755, 0.0909], ["Ge", 0.3646, 0.1228, 0.0399], ["Ge", 0.3699, 0.6237, 0.0487], ["Ge", 0.8779, 0.1259, 0.0383], ["Ge", 0.8746, 0.6248, 0.0471], ["Si", 0.132, 0.391, 0.0435], ["Si", 0.1333, 0.8843, 0.0429], ["Si", 0.6357, 0.3901, 0.0453], ["Si", 0.6355, 0.8948, 0.0483], ["Si", 0.2774, 0.9645, 0.9913], ["Si", 0.2342, 0.5342, 0.998], ["Si", 0.7197, 0.0325, 0.9951], ["Si", 0.772, 0.4977, 0.9971], ["Ge", 0.001, 0.2776, 0.9954], ["Ge", 0.0141, 0.7412, 0.0041], ["Ge", 0.5197, 0.2471, 0.0062], ["Ge", 0.4939, 0.7706, 0.014], ["Nb", 0.9128, 0.2999, 0.649], ["Nb", 0.2074, 0.8547, 0.6433], ["Hf", 0.1358, 0.3237, 0.8755], ["O", 0.4649, 0.4658, 0.7002], ["N", 0.6305, 0.4099, 0.6187], ["O", 0.5229, 0.9586, 0.5926], ["O", 0.6249, 0.9246, 0.6746], ["O", 0.2336, 0.9758, 0.9402], ["O", 0.4993, 0.536, 0.7791], ["O", 0.5056, 0.5532, 0.8977], ["N", 0.4777, 0.3262, 0.9576], ["N", 0.8041, 0.1789, 0.6243], ["N", 0.3603, 0.9239, 0.6587], ["Hf", 0.5209, 0.736, 0.907], ["Hf", 0.5077, 0.32, 0.6559], ["Hf", 0.4008, 0.7268, 0.7858], ["Nb", 0.7313, 0.9799, 0.8827], ["O", 0.276, 0.2007, 0.568], ["O", 0.1083, 0.8655, 0.533], ["O", 0.3386, 0.0649, 0.8309], ["Nb", 0.8872, 0.5107, 0.8228], ["N", 0.4025, 0.9066, 0.7527], ["Nb", 0.7245, 0.2321, 0.8509], ["O", 0.2965, 0.8275, 0.8264], ["Nb", 0.2872, 0.879, 0.8887], ["O", 0.6212, 0.1348, 0.9881], ["O", 0.6054, 0.2532, 0.7036], ["O", 0.7027, 0.4941, 0.5458], ["Hf", 0.5828, 0.5163, 0.8378], ["O", 0.127, 0.7813, 0.8842], ["O", 0.2159, 0.376, 0.713], ["O", 0.6119, 0.7354, 0.7563], ["O", 0.7064, 0.4964, 0.7313], ["O", 0.989, 0.5597, 0.9258], ["Hf", 0.8517, 0.7122, 0.907], ["Hf", 0.707, 0.3053, 0.7533], ["Nb", 0.469, 0.8607, 0.7009], ["O", 0.3301, 0.9852, 0.5496], ["O", 0.3202, 0.75, 0.5052], ["O", 0.7595, 0.257, 0.5161], ["O", 0.9501, 0.026, 0.7591], ["Hf", 0.9839, 0.0242, 0.637], ["N", 0.2753, 0.4911, 0.9471], ["O", 0.2778, 0.6039, 0.7788], ["O", 0.0934, 0.9361, 0.6847], ["O", 0.2742, 0.7762, 0.5896], ["Hf", 0.3333, 0.4558, 0.7515], ["O", 0.2055, 0.5062, 0.557], ["O", 0.448, 0.9021, 0.8952], ["O", 0.7534, 0.9874, 0.9469], ["O", 0.3147, 0.2796, 0.8831], ["Hf", 0.6664, 0.0352, 0.6245], ["Nb", 0.5435, 0.5164, 0.5773], ["O", 0.8287, 0.2225, 0.7908], ["N", 0.8058, 0.7238, 0.5174], ["O", 0.7712, 0.5503, 0.9466], ["N", 0.0437, 0.1981, 0.6577], ["O", 0.5242, 0.7068, 0.8351], ["O", 0.8474, 0.3366, 0.7055], ["N", 0.9578, 0.3969, 0.8601], ["O", 0.6739, 0.9483, 0.8234], ["O", 0.3888, 0.8736, 0.99], ["Nb", 0.5741, 0.5975, 0.7171], ["O", 0.887, 0.8696, 0.8689], ["O", 0.1814, 0.0187, 0.614], ["N", 0.9626, 0.5121, 0.7703], ["O", 0.5201, 0.6816, 0.5767], ["O", 0.1614, 0.7016, 0.6623], ["O", 0.8904, 0.3877, 0.5923], ["Nb", 0.8472, 0.5863, 0.5467], ["Nb", 0.9009, 0.409, 0.92], ["O", 0.7242, 0.4089, 0.8135], ["O", 0.1412, 0.6476, 0.983], ["O", 0.9809, 0.034, 0.5691], ["Hf", 0.883, 0.5263, 0.7141], ["O", 0.0121, 0.8409, 0.6162], ["O", 0.5171, 0.8922, 0.4994], ["O", 0.4059, 0.4258, 0.6064], ["O", 0.7412, 0.612, 0.8422], ["N", 0.6904, 0.7974, 0.8917], ["N", 0.4696, 0.4531, 0.5251], ["O", 0.8661, 0.3823, 0.9893], ["N", 0.0291, 0.2963, 0.9355], ["O", 0.934, 0.496, 0.5044], ["O", 0.8701, 0.7962, 0.784], ["O", 0.1008, 0.2302, 0.8238], ["O", 0.1074, 0.8361, 0.7689], ["Hf", 0.3134, 0.3726, 0.5532], ["N", 0.1305, 0.6366, 0.4769], ["O", 0.5427, 0.1729, 0.6125], ["Hf", 0.1609, 0.6123, 0.9093], ["O", 0.9592, 0.6513, 0.8518], ["N", 0.8429, 0.1088, 0.8634], ["Hf", 0.9639, 0.8719, 0.73], ["Hf", 0.769, 0.7907, 0.652], ["O", 0.3501, 0.203, 0.6579], ["Hf", 0.9317, 0.8576, 0.5522], ["N", 0.9068, 0.9163, 0.4852], ["Hf", 0.1566, 0.0365, 0.5451], ["Hf", 0.2014, 0.2134, 0.6939], ["Hf", 0.18, 0.6766, 0.542], ["Hf", 0.7404, 0.3126, 0.5766], ["O", 0.6184, 0.1209, 0.8778], ["O", 0.6066, 0.1171, 0.4775], ["O", 0.3603, 0.3171, 0.788], ["O", 0.0108, 0.6611, 0.5665], ["Hf", 0.0229, 0.8167, 0.8293], ["O", 0.1871, 0.4909, 0.8647], ["O", 0.2135, 0.1056, 0.7428], ["O", 0.9828, 0.4848, 0.6611], ["N", 0.8983, 0.706, 0.6911], ["O", 0.5619, 0.706, 0.9686], ["O", 0.9321, 0.7843, 0.9576], ["Nb", 0.4073, 0.4067, 0.9154], ["Hf", 0.434, 0.2148, 0.8312], ["Hf", 0.3776, 0.0768, 0.6069], ["O", 0.8579, 0.9452, 0.6763], ["O", 0.5216, 0.3579, 0.8609], ["Hf", 0.4358, 0.8349, 0.5517], ["O", 0.7527, 0.3347, 0.9001], ["N", 0.1238, 0.1146, 0.4838], ["Hf", 0.7049, 0.7823, 0.8142], ["O", 0.0974, 0.986, 0.8329], ["O", 0.6307, 0.6791, 0.6686], ["O", 0.324, 0.7241, 0.9107], ["O", 0.3198, 0.3298, 0.4837], ["O", 0.7752, 0.9097, 0.5969], ["Hf", 0.0038, 0.6534, 0.6373], ["O", 0.5986, 0.2178, 0.7986], ["Hf", 0.9695, 0.1181, 0.8131], ["O", 0.8242, 0.6633, 0.6079], ["O", 0.4204, 0.6978, 0.7135], ["Hf", 0.2417, 0.9797, 0.7862]]}, "structure_after_r2scan": {"lattice_angstrom": [[11.229, 0.0, 0.0], [0.0, 11.229, 0.0], [0.0, 0.0, 30.495]], "sites_fractional": [["Ge", 0.0078, 0.0085, 0.4538], ["Ge", 0.2159, 0.2179, 0.4528], ["Ge", 0.0164, 0.528, 0.4562], ["Ge", 0.2373, 0.7267, 0.4521], ["Ge", 0.5234, 0.9948, 0.4564], ["Ge", 0.7163, 0.2168, 0.4629], ["Ge", 0.4457, 0.4343, 0.4665], ["Ge", 0.8043, 0.7966, 0.4617], ["Ge", 0.3701, 0.1073, 0.4144], ["Ge", 0.3757, 0.6015, 0.4149], ["Ge", 0.867, 0.1256, 0.4133], ["Ge", 0.8738, 0.633, 0.4123], ["Si", 0.115, 0.3719, 0.4132], ["Si", 0.1309, 0.8778, 0.4112], ["Si", 0.6143, 0.3648, 0.4192], ["Si", 0.6432, 0.8716, 0.4131], ["Si", 0.2488, 0.9956, 0.3661], ["Si", 0.2442, 0.4914, 0.3679], ["Si", 0.7508, 0.9984, 0.3666], ["Si", 0.742, 0.4984, 0.3716], ["Ge", 0.9934, 0.251, 0.3675], ["Ge", 0.0037, 0.753, 0.3668], ["Ge", 0.4962, 0.2447, 0.3697], ["Ge", 0.5052, 0.7448, 0.3711], ["Ge", 0.1264, 0.1236, 0.3222], ["Ge", 0.3736, 0.3764, 0.3222], ["Ge", 0.1264, 0.6236, 0.3222], ["Ge", 0.3736, 0.8764, 0.3222], ["Ge", 0.6264, 0.1236, 0.3222], ["Ge", 0.8736, 0.3764, 0.3222], ["Ge", 0.6264, 0.6236, 0.3222], ["Ge", 0.8736, 0.8764, 0.3222], ["Ge", 0.0014, 0.9986, 0.2751], ["Ge", 0.2486, 0.2514, 0.2751], ["Ge", 0.0014, 0.4986, 0.2751], ["Ge", 0.2486, 0.7514, 0.2751], ["Ge", 0.5014, 0.9986, 0.2751], ["Ge", 0.7486, 0.2514, 0.2751], ["Ge", 0.5014, 0.4986, 0.2751], ["Ge", 0.7486, 0.7514, 0.2751], ["Ge", 0.3736, 0.1236, 0.2291], ["Ge", 0.3736, 0.6236, 0.2291], ["Ge", 0.8736, 0.1236, 0.2291], ["Ge", 0.8736, 0.6236, 0.2291], ["Si", 0.1264, 0.3764, 0.2291], ["Si", 0.1264, 0.8764, 0.2291], ["Si", 0.6264, 0.3764, 0.2291], ["Si", 0.6264, 0.8764, 0.2291], ["Si", 0.2486, 0.9986, 0.1841], ["Si", 0.2486, 0.4986, 0.1841], ["Si", 0.7486, 0.9986, 0.1841], ["Si", 0.7486, 0.4986, 0.1841], ["Ge", 0.0014, 0.2514, 0.1841], ["Ge", 0.0014, 0.7514, 0.1841], ["Ge", 0.5014, 0.2514, 0.1841], ["Ge", 0.5014, 0.7514, 0.1841], ["Ge", 0.1264, 0.1236, 0.1381], ["Ge", 0.3736, 0.3764, 0.1381], ["Ge", 0.1264, 0.6236, 0.1381], ["Ge", 0.3736, 0.8764, 0.1381], ["Ge", 0.6264, 0.1236, 0.1381], ["Ge", 0.8736, 0.3764, 0.1381], ["Ge", 0.6264, 0.6236, 0.1381], ["Ge", 0.8736, 0.8764, 0.1381], ["Ge", 0.0002, 0.0027, 0.0886], ["Ge", 0.2473, 0.252, 0.089], ["Ge", 0.9999, 0.4984, 0.0926], ["Ge", 0.2461, 0.7538, 0.0923], ["Ge", 0.4946, 0.0061, 0.0912], ["Ge", 0.7551, 0.2519, 0.089], ["Ge", 0.501, 0.4993, 0.0922], ["Ge", 0.7482, 0.7553, 0.092], ["Ge", 0.3637, 0.122, 0.04], ["Ge", 0.3698, 0.6221, 0.0487], ["Ge", 0.8764, 0.1228, 0.0376], ["Ge", 0.8716, 0.6237, 0.0483], ["Si", 0.1297, 0.3879, 0.0447], ["Si", 0.1321, 0.8828, 0.0442], ["Si", 0.6319, 0.3876, 0.0462], ["Si", 0.6332, 0.8919, 0.0488], ["Si", 0.2751, 0.962, 0.993], ["Si", 0.2305, 0.5313, 0.0003], ["Si", 0.7153, 0.0286, 0.9963], ["Si", 0.7694, 0.4942, 0.9996], ["Ge", 0.9959, 0.2789, 0.9969], ["Ge", 0.0135, 0.7392, 0.0073], ["Ge", 0.5179, 0.2456, 0.0072], ["Ge", 0.4927, 0.7691, 0.0145], ["Nb", 0.9013, 0.2926, 0.6505], ["Nb", 0.1949, 0.849, 0.6435], ["Hf", 0.1266, 0.3227, 0.8768], ["O", 0.447, 0.4593, 0.7001], ["N", 0.6205, 0.4018, 0.6198], ["O", 0.513, 0.9506, 0.5933], ["O", 0.6115, 0.9169, 0.6752], ["O", 0.2296, 0.9714, 0.9419], ["O", 0.4819, 0.5318, 0.7786], ["O", 0.4994, 0.5481, 0.8979], ["N", 0.4724, 0.3216, 0.9583], ["N", 0.7933, 0.1734, 0.6256], ["N", 0.3474, 0.9187, 0.6599], ["Hf", 0.5145, 0.7307, 0.9067], ["Hf", 0.4952, 0.3121, 0.6559], ["Hf", 0.3852, 0.7195, 0.7855], ["Nb", 0.7248, 0.972, 0.8834], ["O", 0.266, 0.1956, 0.5684], ["O", 0.0989, 0.8615, 0.5342], ["O", 0.3247, 0.0563, 0.8346], ["Nb", 0.8706, 0.5084, 0.8226], ["N", 0.3872, 0.8988, 0.7544], ["Nb", 0.7141, 0.2253, 0.8529], ["O", 0.2857, 0.8212, 0.8278], ["Nb", 0.282, 0.8778, 0.8892], ["O", 0.6217, 0.1349, 0.9898], ["O", 0.5879, 0.2496, 0.7058], ["O", 0.6954, 0.49, 0.5476], ["Hf", 0.5667, 0.5098, 0.8368], ["O", 0.1181, 0.7746, 0.8847], ["O", 0.2004, 0.3637, 0.7141], ["O", 0.5924, 0.733, 0.7549], ["O", 0.6888, 0.4906, 0.7332], ["O", 0.9815, 0.5639, 0.9263], ["Hf", 0.8522, 0.7156, 0.9106], ["Hf", 0.6931, 0.2982, 0.7549], ["Nb", 0.4558, 0.8556, 0.7023], ["O", 0.3198, 0.9791, 0.5509], ["O", 0.3114, 0.7457, 0.5057], ["O", 0.7581, 0.2546, 0.5164], ["O", 0.941, 0.0246, 0.7591], ["Hf", 0.9691, 0.0183, 0.6372], ["N", 0.2718, 0.4878, 0.9496], ["O", 0.2611, 0.5971, 0.7778], ["O", 0.0818, 0.9323, 0.6856], ["O", 0.2638, 0.7711, 0.5905], ["Hf", 0.3164, 0.4481, 0.7515], ["O", 0.1983, 0.5016, 0.5568], ["O", 0.4421, 0.8982, 0.8961], ["O", 0.7415, 0.9766, 0.9482], ["O", 0.3031, 0.2748, 0.8852], ["Hf", 0.6545, 0.0277, 0.6253], ["Nb", 0.5334, 0.5098, 0.5782], ["O", 0.8166, 0.2175, 0.7921], ["N", 0.7971, 0.7221, 0.517], ["O", 0.7665, 0.5451, 0.9489], ["N", 0.03, 0.1889, 0.6595], ["O", 0.5084, 0.7017, 0.8352], ["O", 0.8322, 0.331, 0.707], ["N", 0.9466, 0.3996, 0.8615], ["O", 0.6656, 0.9446, 0.8246], ["O", 0.3864, 0.872, 0.9915], ["Nb", 0.5563, 0.589, 0.7165], ["O", 0.8873, 0.8728, 0.8755], ["O", 0.1709, 0.0143, 0.6151], ["N", 0.9468, 0.5102, 0.7703], ["O", 0.5082, 0.6754, 0.5768], ["O", 0.1482, 0.6971, 0.6638], ["O", 0.8844, 0.3792, 0.5936], ["Nb", 0.8386, 0.584, 0.5456], ["Nb", 0.8921, 0.4101, 0.9207], ["O", 0.7095, 0.399, 0.8154], ["O", 0.1373, 0.6434, 0.9852], ["O", 0.9714, 0.0301, 0.5695], ["Hf", 0.8653, 0.5208, 0.7144], ["O", 0.0028, 0.8352, 0.6168], ["O", 0.5084, 0.8928, 0.4999], ["O", 0.3959, 0.4192, 0.6068], ["O", 0.7206, 0.6056, 0.834], ["N", 0.6866, 0.7878, 0.8895], ["N", 0.4643, 0.4451, 0.5258], ["O", 0.8622, 0.3804, 0.9916], ["N", 0.0213, 0.299, 0.9368], ["O", 0.924, 0.4944, 0.5035], ["O", 0.8567, 0.7987, 0.786], ["O", 0.0889, 0.2288, 0.8259], ["O", 0.0963, 0.8331, 0.7708], ["Hf", 0.3044, 0.3668, 0.5532], ["N", 0.1211, 0.636, 0.4778], ["O", 0.5308, 0.1644, 0.6147], ["Hf", 0.1572, 0.6105, 0.9117], ["O", 0.9357, 0.6513, 0.8524], ["N", 0.8347, 0.1032, 0.8646], ["Hf", 0.9533, 0.8698, 0.7309], ["Hf", 0.7573, 0.7834, 0.6526], ["O", 0.3377, 0.1957, 0.6587], ["Hf", 0.9223, 0.8555, 0.5518], ["N", 0.9012, 0.9147, 0.4857], ["Hf", 0.1471, 0.0341, 0.546], ["Hf", 0.1892, 0.202, 0.6944], ["Hf", 0.17, 0.6721, 0.5423], ["Hf", 0.7342, 0.3089, 0.5768], ["O", 0.6115, 0.114, 0.8806], ["O", 0.5998, 0.1183, 0.4794], ["O", 0.3458, 0.3131, 0.79], ["O", 0.0013, 0.6537, 0.5673], ["Hf", 0.0108, 0.8145, 0.8314], ["O", 0.1809, 0.4898, 0.867], ["O", 0.2051, 0.1013, 0.7452], ["O", 0.9686, 0.4802, 0.6625], ["N", 0.8853, 0.7007, 0.6918], ["O", 0.5576, 0.7059, 0.968], ["O", 0.9294, 0.786, 0.9619], ["Nb", 0.3995, 0.4019, 0.917], ["Hf", 0.4196, 0.2095, 0.8326], ["Hf", 0.3665, 0.069, 0.6078], ["O", 0.8458, 0.9387, 0.6778], ["O", 0.5079, 0.3515, 0.8616], ["Hf", 0.4263, 0.8298, 0.5512], ["O", 0.746, 0.3283, 0.9018], ["N", 0.1192, 0.1116, 0.4844], ["Hf", 0.6879, 0.7776, 0.8119], ["O", 0.0835, 0.9835, 0.8339], ["O", 0.6208, 0.6681, 0.669], ["O", 0.3175, 0.7226, 0.9125], ["O", 0.313, 0.3276, 0.484], ["O", 0.7685, 0.9082, 0.5981], ["Hf", 0.9922, 0.6476, 0.638], ["O", 0.5845, 0.2097, 0.8004], ["Hf", 0.9591, 0.1161, 0.8135], ["O", 0.8142, 0.6625, 0.6078], ["O", 0.4057, 0.6923, 0.7125], ["Hf", 0.2295, 0.9736, 0.7878]]}, "definitions": "The barrier for holes is the channel's valence edge less the insulator's, and that for electrons is the insulator's conduction edge less the channel's. By our own rule, the glass's valence edge passes over one filled level for every 20 anions, which in oxides usually puts it 0.2 to 0.7 eV under the highest, and with nitrogen can put it further. Its conduction edge passes over up to as many empty levels that are spread over fewer than ten atoms.", "run_times": ["r²SCAN and HSE06 on the channel's crystal in our DFT code (8 atoms): 227 s on 16 vCPUs (AMD EPYC).", "melt, quench and vibrations of the glass with PET-MAD, 6 runs (100 atoms): 852 to 2,712 s each on 4 vCPUs (AMD EPYC, Intel Xeon).", "r²SCAN relaxation of the glass in our DFT code, 6 runs (100 atoms): 165 to 1,984 s each on 16 vCPUs (AMD EPYC, Intel Xeon).", "levels of the glass in our DFT code, once with HSE06 and twice with dielectric-dependent PBE0, 6 runs (100 atoms): 348 to 822 s each on 16 vCPUs (AMD EPYC, Intel Xeon).", "melt and quench of the insulator on the channel with PET-MAD, 10 runs (221 atoms): 824 to 1,153 s each on 16 vCPUs (AMD EPYC, Intel Xeon).", "r²SCAN relaxation of the stack in our DFT code, 10 runs (221 atoms): 248 to 1,446 s each on 16 vCPUs (AMD EPYC, Intel Xeon)."]}